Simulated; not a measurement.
{"formula": "Eu2Ti2O7", "space_group": "Fd-3m", "property": "effective masses", "method": {"name": "r²SCAN without spin–orbit coupling or phonons, as the bare bands' conductivity masses, averaged over each edge's carriers at 300 K", "program": "The DFT code and BoltzTraP2 26.3.1", "known_error": "We have no test on magnets or on bands as narrow as its electrons' and holes', whose masses depend strongly on the functional, and whose real carriers often hop as small polarons."}, "notes": ["The distance to the next band is the least at one k-point, among the states within 0.1 eV of the edge.", "A density-of-states mass is that of one band with both spins which would hold as many carriers.", "Spin–orbit coupling on its heavy atoms can change the masses markedly.", "The moments are held in their order, which a real crystal may have lost at 300 K. Another order, even of nearly the same energy, can halve or double a heavy mass.", "The remaining notes are on the crystal's structure and ground state.", "r²SCAN puts Eu's filled 4f levels too high, which narrows the gap of a compound of divalent Eu or closes it, and its volume can be 5% too small. It also binds trivalent Eu too weakly, by about 0.6 eV for each Eu atom beyond its usual error, in our test against measurement.", "Beside the open 4f shell of trivalent Ce, Eu or Yb, the gap in r²SCAN usually opens at the 4f levels, and was 4 to 8 times too narrow in our tests on five oxides.", "r²SCAN can choose the wrong magnetic order, or give one to a crystal that really has none."], "caution": "Some of these results are doubtful; see the notes after them.", "values": {"electron_mass_mₑ": 8.4, "electron_density_of_states_mass_mₑ": 4.2, "effective_density_of_conduction_states_at_300_K_per_cm3": 2.2e+20, "conduction_bottom_at": "Γ", "distance_to_the_next_conduction_band_of_its_spin_eV": 0.04, "distance_to_the_conduction_bottom_of_the_other_spin_eV": 2.43, "hole_mass_mₑ": 7.0, "hole_density_of_states_mass_mₑ": 6.8, "effective_density_of_valence_states_at_300_K_per_cm3": 4.4e+20, "valence_top_at": "Γ", "distance_to_the_next_valence_band_of_its_spin_eV": 0.0, "distance_to_the_valence_top_of_the_other_spin_eV": 0.53}, "structure": {"origin_choice": 2, "cell": {"a": 10.201}, "sites": [["Eu", "16c", 0, 0, 0], ["Ti", "16d", 0.5, 0.5, 0.5], ["O", "8a", 0.125, 0.125, 0.125], ["O", "48f", 0.4234, 0.125, 0.125]], "relaxed_in": "r²SCAN", "starting_structure": "a measured one from the Crystallography Open Database"}, "ground_state": {"method": "r²SCAN", "program": "dft", "energy_above_hull_meV_per_atom": 0, "magnetic_order": "ferromagnetic"}, "notes_on_the_results": {"notes": ["Three bands of one spin meet at the valence top.", "The gap of these bands, 0.44 eV, is well under HSE06's, 3.14, so their edges may be other states than the real ones, or have other shapes.", "The remaining notes are on the crystal's structure and ground state.", "Its Eu has a moment of about 6 μB, which marks it as trivalent, or nearly so. The real trivalent ion has no moment in its ground state, since its orbital moment, which is left out here, cancels its spin. r²SCAN also puts its one empty majority-spin 4f level at or just above the Fermi level, which closes any real gap or makes it far too narrow."]}, "run_times": {"this_property": ["r²SCAN single point with band energies, 7 runs (22 atoms, 6×6×6 k-mesh, spin-polarised): from 15 s (bands at 14 k-points) to 46 s (bands at 160 k-points) on 16 vCPUs (AMD EPYC), summing to 3.6 min.", "BoltzTraP2, band interpolation and Boltzmann transport (22 atoms, 12 bands, 83 irreducible k-points): 10 s on 4 vCPUs (AMD EPYC).", "Together these used 58 vCPU-minutes."]}}